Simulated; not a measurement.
{"formula": "AgCuInF6", "space_group": "C2/c", "property": "surface energy and band edges", "of": {"face": "(1 1 -1)", "termination": "half a plane of F, with half a plane of AgF2 at 0.65 Å, Cu at 0.98 Å, half a plane of F at 1.23 Å and F at 1.55 Å beneath it as cut"}, "method": {"name": "r²SCAN on a slab", "program": "dft"}, "notes": ["The cut isn't flat, but goes round some atoms.", "The cut breaks 6.6 Ag–F (2.34 to 2.53 Å), 5.0 Cu–F (1.94 to 2.27 Å) and 1.7 In–F (2.12 Å) bonds per nm², for the two new faces together.", "The slab is bare and stoichiometric. A learned potential (PET-OMat) chose its cut and starting positions, from which r²SCAN relaxed it.", "The remaining notes are on the crystal's structure and ground state.", "r²SCAN can choose the wrong magnetic order, or give one to a crystal that really has none."], "caution": "Some of these results are doubtful; see the notes after them.", "values": {"surface_energy_J_per_m2": null, "ionisation_energy_eV": null, "electron_affinity_eV": null}, "structure": {"cell": {"a": 5.674, "b": 9.243, "c": 10.074, "beta": 91.24}, "sites": [["Ag", "4a", 0, 0, 0], ["Cu", "4e", 0, 0.3323, 0.25], ["In", "4e", 0, 0.6704, 0.25], ["F", "8f", 0.1309, 0.4891, 0.3553], ["F", "8f", 0.1669, 0.1817, 0.8705], ["F", "8f", 0.1756, 0.1869, 0.3488]], "relaxed_in": "r²SCAN", "starting_structure": "a calculated one from the Alexandria database", "slab": {"atoms": 108, "thickness_A": 13.2, "surface_cell": {"a": 10.85, "b": 11.45, "gamma": 104.4}}}, "ground_state": {"method": "r²SCAN", "program": "dft", "energy_above_hull_meV_per_atom": 49, "magnetic_order": "antiferromagnetic", "kind_of_order_is_decided_in_this_method": false}, "notes_on_the_results": {"notes": ["More than 3.5 Å below the face, neighbouring atoms move 0.5 Å against each other as the slab relaxes, so it may no longer be a piece of this crystal. So its figures are unreliable, and none is given as a value.", "The remaining notes are on the crystal's structure and ground state.", "The crystal's relaxation began in space group P-31c with 18 atoms in the primitive cell, and didn't keep that symmetry.", "The magnetic order is undecided, since the lowest states are too close to rank with confidence.", "The gap depends on the order: in r²SCAN and on the same k-points, another state, with a net moment of 1.0 μB per formula unit, has a gap that is 0.08 eV narrower.", "Against the structure on which the magnetic orders were first compared, the lowest one's relaxation strains the crystal by up to 3.9% and shifts atoms by up to 0.16 Å.", "Without a U, the gap in r²SCAN of a compound with moments on an open d shell can be several times too narrow."], "on_the_method": {"known_error": "None applies, since it gives no value."}}, "run_times": {"this_property": ["The learned potential PET-OMat, first guess at the structure, which DFT may not use (36 atoms): 10 s on 4 vCPUs (AMD EPYC).", "The learned potential PET-OMat, screening and relaxations of candidate slabs, 6 runs: from 9 s (at most 96 atoms) to 14 min (at most 193 atoms, 11 faces) on 16 vCPUs (AMD EPYC), summing to 27 min.", "r²SCAN relaxation in a fixed cell, 5 runs (spin-polarised, cell with vacuum): from 2.0 min (72 atoms, 12 k-points, 5 steps) to 12 min (108 atoms, 6 k-points, 12 steps) on 16 vCPUs (AMD EPYC), summing to 35 min.", "r²SCAN relaxation in a fixed cell, 2 runs (180 atoms, spin-polarised, cell with vacuum, 5 steps): 9.1 min (9 k-points) and 16 min (16 k-points) on 32 vCPUs.", "r²SCAN single point, 11 runs (spin-polarised): from 43 s (72 atoms, 6 k-points, cell with vacuum) to 5.7 min (36 atoms, 420 k-points) on 16 vCPUs (AMD EPYC), summing to 28 min.", "r²SCAN single point (180 atoms, 30 k-points, spin-polarised, cell with vacuum): 21 min on 32 vCPUs (Intel Xeon).", "r²SCAN single point with band energies, 2 runs (spin-polarised): 17 s (18 atoms, 75 k-points, bands at 1 k-point) and 8.3 min (108 atoms, 20 k-points, bands at 22 k-points, cell with vacuum) on 16 vCPUs (AMD EPYC).", "r²SCAN single point with band energies (18 atoms, 30 k-points, bands at 1 k-point, spin-polarised): 28 s on 4 vCPUs (AMD EPYC).", "r²SCAN single point with band energies (180 atoms, 30 k-points, bands at 14 k-points, spin-polarised, cell with vacuum): 30 min on 32 vCPUs (Intel Xeon).", "HSE06 single point with band energies (18 atoms, 30 k-points, bands at 2 k-points, spin-polarised): 58 s on 16 vCPUs (AMD EPYC).", "HSE06 single point, 2 runs (spin-polarised, cell with vacuum): 9.6 min (72 atoms, 6 k-points) and 19 min (108 atoms, 4 k-points) on 16 vCPUs.", "Together these used 75 vCPU-hours.", "These runs were for 4 cuts of its faces together."]}}